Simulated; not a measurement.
{"material": "amorphous SiO₂/largely crystalline HfO₂ with an oxide layer of 50% Sc and 50% Te", "family": "dipole layers between amorphous silica and largely crystalline hafnia", "design": {"dopant": "Sc", "codopant": "Te", "share": 50}, "added_cations_1e14_per_cm2": {"Sc": 3.63, "Te": 3.63}, "method": "Learned potentials made this structure. NEP89 quenched the two films, and PET-MAD relaxed them, and then, with every mass set to 25 u, melted the middle of the stack at 5000 K, held it at 3200 K for 4.5 ps, cooled it to 1400 K in 9 ps and then to 100 K, and relaxed it. r²SCAN at 500 eV (PAW, Γ point, dipole correction) then relaxed it for up to 12 steps, towards 0.12 eV/Å. Atoms tagged 0 stayed where the potentials put them, and those tagged 2 moved as one body. The undoped stacks' and crystalline oxides' values were calculated beforehand in the DFT code, with the same PAW files. A threshold shift is the vacuum step of a blank, which is the same stack with a layer of HfO₂, less this stack's.", "check_against_measurements": "This method missed its check: for six elements, differences between mean shifts were 0.32 V off, where 0.25 was allowed and predicting no change gives 0.44. That supports a large change's direction, and not its size. The other quantities are unchecked. Measured with Sc alone, in other stacks: −0.05 V for a whole film of its oxide, with fixed charge taken out (Adachi et al., ECS Transactions 11(4), 157, 2007). No measured shift was compared for Te.", "limits": "There is no silicon channel, gate metal or fixed charge, and the layer was put at the interface by hand. The potentials have no explicit long-range electrostatics. PET-MAD's energies favour large dipoles more than r²SCAN's do, so it probably exaggerates differences between layers. The slab's free faces can set its gap. The melt's height is fixed by an assumed volume for each oxide, which the added thickness mostly repeats.", "note": "This is one small glass. Its step scatters from glass to glass by 0.6 to 1.2 V, depending on the layer, so only the mean of many is a prediction. A state's shares are as the DFT code divides it among the atoms, and another division would give other shares.", "zero_of_the_shifts": "The blank only adds HfO₂ to HfO₂, which should shift nothing, yet its vacuum step lies 0.26 ± 0.05 V from that of the stack with no layer, for an unknown cause. So the zero of these shifts is unsure by about that much, and those from the blank were mostly more negative than the measured ones.", "threshold_shift_of_all_cells_V": {"mean": -0.511, "standard_error": 0.065, "cells": 126, "mean_from_the_stack_with_no_layer": -0.248}, "r2SCAN": {"vacuum_step_hafnia_less_silica_eV": -1.651, "slab_gap_eV": 3.944, "highest_filled_state_shares": {"O": 0.92, "Si": 0.02, "Hf": 0.02, "Te": 0.03, "Sc": 0.01}, "lowest_empty_state_shares": {"O": 0.44, "Si": 0.01, "Hf": 0.1, "Te": 0.4, "Sc": 0.05}, "threshold_shift_V": -0.293, "largest_force_left_eV_per_angstrom": 0.083, "dopants": {"Sc": {"effective_coordination_number": 5.23, "oxygen_bond_angstrom": 2.083, "share_of_its_oxygens_on_Si": 0.33, "share_of_its_oxygens_on_Hf": 0.67}, "Te": {"effective_coordination_number": 3.19, "oxygen_bond_angstrom": 1.92, "share_of_its_oxygens_on_Si": 0.36, "share_of_its_oxygens_on_Hf": 0.57}}, "Si_O_Si_bridges": 40, "oxygens_on_one_Si": 17, "O_O_bonds": 0}, "structure_from_the_learned_potentials": {"cell_angstrom": [10.5, 10.5, 30.0], "elements": "O O O O O Si Si O Si Si Si Si O O O O O O Si O O O Si O Si Si O Si Si O O O O O O Si O O O O Si O O O O Si Si Si O O O Si Si Si O O O O O O O Si O O O Si O O Si Si O O Hf Hf O Hf Hf O Hf O O O O O Hf O O O O Hf O O Hf Hf Hf Hf Hf O Hf O O Hf Hf O O O O O O O O Hf O O Hf O Hf O O O O O Hf O O Hf O O O O O Hf O O O O Hf O Hf O O O Hf O O O Te Sc Te O O O O Sc O O O Sc Te O Sc O O Te O O", "tags": "1110001010101101001111000100110001011100111010110101001111011100011100002121211222111211111221211111222121112222222222212111111221222111211212221111111111111111111111", "positions_angstrom": [[7.272, 0.684, 10.025], [1.159, 7.898, 9.946], [7.584, 5.982, 12.287], [3.056, 2.138, 5.611], [9.836, 2.84, 7.903], [6.588, 8.017, 8.86], [7.82, 1.463, 13.597], [6.633, 6.939, 7.656], [2.715, 8.233, 9.607], [5.746, 5.693, 7.168], [3.667, 1.422, 15.195], [9.728, 3.36, 6.349], [9.28, 9.712, 10.755], [0.819, 1.928, 17.498], [7.892, 8.933, 8.706], [2.664, 1.4, 11.69], [4.562, 0.267, 6.778], [6.863, 2.815, 7.844], [6.269, 6.832, 11.892], [0.767, 3.232, 12.157], [7.224, 1.293, 15.084], [6.51, 7.498, 10.398], [1.737, 2.535, 6.444], [1.404, 1.349, 7.52], [3.181, 6.99, 7.024], [0.873, 6.305, 10.293], [0.522, 5.616, 8.853], [4.098, 9.515, 7.645], [9.68, 10.006, 12.274], [4.194, 8.362, 15.189], [2.936, 9.624, 8.796], [5.341, 8.984, 8.534], [10.031, 4.957, 6.474], [0.297, 0.654, 12.36], [1.696, 6.51, 6.622], [1.114, 1.752, 11.525], [3.577, 8.066, 10.952], [2.981, 6.997, 13.262], [3.284, 7.019, 8.658], [5.412, 4.876, 8.529], [3.763, 0.477, 12.469], [0.587, 1.737, 9.995], [4.892, 5.95, 11.762], [1.871, 3.975, 7.213], [3.121, 9.615, 13.047], [6.883, 3.196, 6.249], [3.425, 6.642, 11.761], [10.06, 0.605, 17.229], [3.531, 8.483, 6.522], [2.739, 0.161, 15.533], [0.426, 2.668, 5.489], [2.898, 8.379, 14.131], [5.512, 3.273, 8.644], [0.095, 1.511, 8.476], [10.177, 6.068, 11.335], [2.716, 2.733, 15.144], [2.276, 5.773, 10.989], [8.967, 2.625, 13.626], [6.562, 4.777, 6.119], [4.989, 0.363, 11.398], [10.178, 8.677, 12.999], [8.452, 10.212, 9.468], [9.449, 0.382, 8.378], [4.343, 6.039, 6.444], [8.344, 2.953, 5.641], [6.169, 1.4, 10.981], [5.604, 2.691, 10.152], [6.1, 7.85, 13.181], [0.892, 5.282, 7.314], [4.426, 1.811, 6.402], [4.299, 2.592, 7.825], [5.72, 2.302, 5.554], [7.378, 1.725, 24.081], [0.406, 0.818, 20.566], [2.125, 0.582, 24.501], [0.305, 5.999, 20.372], [3.877, 1.732, 24.081], [7.37, 5.016, 18.945], [9.241, 8.727, 19.015], [2.122, 5.835, 24.509], [0.374, 2.985, 22.502], [9.125, 8.275, 24.45], [1.896, 2.032, 20.197], [6.938, 2.388, 19.314], [3.718, 0.837, 20.389], [5.629, 0.581, 24.504], [0.276, 4.438, 19.088], [10.439, 0.553, 15.622], [2.263, 7.159, 19.965], [7.522, 0.917, 20.519], [9.28, 2.032, 20.313], [0.372, 5.51, 22.694], [3.872, 6.985, 24.079], [3.907, 9.689, 16.818], [9.125, 9.643, 22.972], [5.764, 8.84, 19.128], [7.376, 6.282, 20.487], [4.307, 10.371, 18.757], [8.85, 3.614, 19.0], [8.752, 1.634, 17.474], [9.122, 5.833, 24.511], [0.374, 1.728, 24.082], [5.626, 9.646, 22.976], [5.645, 10.339, 20.866], [5.624, 5.837, 24.508], [5.582, 7.393, 20.509], [6.841, 1.93, 12.368], [0.199, 7.319, 18.628], [7.377, 0.26, 22.683], [5.624, 3.023, 24.456], [9.126, 3.02, 24.464], [2.124, 9.649, 22.972], [2.121, 8.276, 24.444], [0.374, 8.236, 22.492], [7.375, 6.982, 24.081], [0.374, 0.263, 22.686], [9.124, 4.392, 22.989], [7.384, 2.983, 22.503], [5.621, 8.278, 24.45], [9.202, 7.22, 20.602], [3.875, 8.237, 22.492], [3.877, 5.088, 18.934], [2.363, 3.72, 19.122], [2.111, 4.8, 20.895], [2.072, 9.129, 17.63], [6.46, 7.915, 15.166], [2.047, 4.214, 17.142], [7.379, 8.232, 22.494], [3.874, 5.509, 22.695], [6.347, 3.318, 16.957], [3.878, 0.263, 22.688], [5.625, 4.397, 22.986], [2.126, 3.023, 24.456], [2.132, 10.123, 20.886], [6.122, 9.468, 16.656], [9.325, 9.466, 17.065], [0.373, 6.984, 24.078], [7.301, 10.336, 18.835], [6.798, 1.065, 17.027], [9.123, 0.576, 24.502], [6.536, 6.078, 15.994], [7.376, 5.509, 22.695], [2.122, 4.396, 22.985], [3.876, 2.985, 22.499], [7.472, 7.75, 18.863], [4.757, 1.235, 16.413], [7.453, 4.38, 15.817], [5.576, 3.926, 19.008], [9.485, 3.995, 12.291], [8.953, 4.361, 16.954], [9.087, 9.961, 20.834], [4.113, 2.538, 19.346], [9.035, 4.733, 20.855], [10.205, 9.112, 15.174], [4.301, 7.882, 18.042], [4.356, 1.322, 13.735], [8.414, 0.016, 13.164], [9.178, 6.901, 13.062], [1.036, 3.113, 16.013], [9.8, 5.101, 13.765], [3.963, 6.146, 20.648], [8.422, 7.868, 14.801], [0.01, 0.021, 18.787], [2.234, 7.325, 18.04], [1.504, 8.309, 14.937], [5.668, 4.81, 20.907]]}, "structure_after_r2SCAN": {"cell_angstrom": [10.5, 10.5, 30.0], "elements": "O O O O O Si Si O Si Si Si Si O O O O O O Si O O O Si O Si Si O Si Si O O O O O O Si O O O O Si O O O O Si Si Si O O O Si Si Si O O O O O O O Si O O O Si O O Si Si O O Hf Hf O Hf Hf O Hf O O O O O Hf O O O O Hf O O Hf Hf Hf Hf Hf O Hf O O Hf Hf O O O O O O O O Hf O O Hf O Hf O O O O O Hf O O Hf O O O O O Hf O O O O Hf O Hf O O O Hf O O O Te Sc Te O O O O Sc O O O Sc Te O Sc O O Te O O", "tags": "1110001010101101001111000100110001011100111010110101001111011100011100002121211222111211111221211111222121112222222222212111111221222111211212221111111111111111111111", "positions_angstrom": [[7.266, 0.704, 9.954], [1.163, 7.911, 9.942], [7.563, 6.067, 12.348], [3.056, 2.138, 5.611], [9.836, 2.84, 7.903], [6.588, 8.017, 8.86], [7.894, 1.534, 13.518], [6.633, 6.939, 7.656], [2.721, 8.236, 9.603], [5.746, 5.693, 7.168], [3.664, 1.665, 15.022], [9.728, 3.36, 6.349], [9.282, 9.751, 10.731], [0.816, 2.223, 17.244], [7.892, 8.933, 8.706], [2.702, 1.512, 11.553], [4.562, 0.267, 6.778], [6.863, 2.815, 7.844], [6.253, 6.898, 11.9], [0.787, 3.313, 12.119], [7.221, 1.388, 14.96], [6.508, 7.477, 10.382], [1.737, 2.535, 6.444], [1.404, 1.349, 7.52], [3.181, 6.99, 7.024], [0.88, 6.321, 10.281], [0.522, 5.616, 8.853], [4.098, 9.515, 7.645], [9.755, 10.063, 12.217], [4.177, 8.583, 15.06], [2.936, 9.624, 8.796], [5.341, 8.984, 8.534], [10.031, 4.957, 6.474], [0.377, 0.7, 12.3], [1.696, 6.51, 6.622], [1.142, 1.842, 11.477], [3.596, 8.076, 10.935], [2.92, 7.1, 13.245], [3.284, 7.019, 8.658], [5.412, 4.876, 8.529], [3.766, 0.573, 12.359], [0.556, 1.81, 9.979], [4.882, 5.994, 11.84], [1.871, 3.975, 7.213], [3.068, 9.737, 12.928], [6.883, 3.196, 6.249], [3.414, 6.678, 11.774], [10.049, 0.879, 17.02], [3.531, 8.483, 6.522], [2.701, 0.436, 15.369], [0.426, 2.668, 5.489], [2.863, 8.526, 14.038], [5.512, 3.273, 8.644], [0.095, 1.511, 8.476], [10.164, 6.095, 11.307], [2.757, 3.005, 14.943], [2.274, 5.795, 11.001], [9.01, 2.717, 13.562], [6.562, 4.777, 6.119], [5.016, 0.378, 11.335], [10.235, 8.721, 12.926], [8.443, 10.222, 9.445], [9.449, 0.382, 8.378], [4.343, 6.039, 6.444], [8.344, 2.953, 5.641], [6.192, 1.419, 10.932], [5.598, 2.717, 10.153], [6.076, 8.013, 13.096], [0.892, 5.282, 7.314], [4.426, 1.811, 6.402], [4.299, 2.592, 7.825], [5.72, 2.302, 5.554], [7.354, 1.913, 23.825], [0.395, 1.068, 20.338], [2.102, 0.769, 24.244], [0.274, 6.228, 20.126], [3.854, 1.92, 23.824], [7.346, 5.256, 18.7], [9.215, 8.981, 18.802], [2.098, 6.023, 24.252], [0.351, 3.173, 22.246], [9.102, 8.463, 24.194], [1.875, 2.269, 19.936], [6.906, 2.634, 19.109], [3.698, 1.09, 20.167], [5.606, 0.769, 24.248], [0.242, 4.685, 18.838], [10.45, 0.751, 15.434], [2.212, 7.373, 19.723], [7.513, 1.173, 20.308], [9.262, 2.264, 20.063], [0.349, 5.698, 22.438], [3.849, 7.173, 23.822], [3.857, 9.946, 16.644], [9.102, 9.83, 22.716], [5.744, 9.077, 18.902], [7.356, 6.508, 20.248], [4.309, 10.654, 18.544], [8.818, 3.842, 18.735], [8.748, 1.912, 17.277], [9.099, 6.021, 24.255], [0.351, 1.916, 23.825], [5.603, 9.834, 22.719], [5.628, 10.556, 20.639], [5.601, 6.025, 24.252], [5.557, 7.614, 20.271], [6.926, 1.948, 12.276], [0.165, 7.568, 18.382], [7.354, 0.448, 22.427], [5.601, 3.211, 24.199], [9.102, 3.208, 24.208], [2.101, 9.837, 22.716], [2.098, 8.464, 24.188], [0.35, 8.424, 22.235], [7.352, 7.17, 23.824], [0.35, 0.451, 22.43], [9.101, 4.58, 22.733], [7.361, 3.171, 22.246], [5.598, 8.465, 24.194], [9.181, 7.444, 20.373], [3.852, 8.425, 22.236], [3.849, 5.335, 18.683], [2.337, 3.959, 18.868], [2.089, 5.013, 20.645], [2.052, 9.393, 17.485], [6.435, 8.116, 15.074], [2.023, 4.511, 16.891], [7.356, 8.42, 22.238], [3.85, 5.697, 22.439], [6.343, 3.53, 16.739], [3.855, 0.451, 22.432], [5.601, 4.585, 22.73], [2.103, 3.21, 24.2], [2.118, 10.369, 20.642], [6.083, 9.661, 16.549], [9.247, 9.741, 16.876], [0.35, 7.172, 23.822], [7.303, 10.585, 18.641], [6.778, 1.286, 16.887], [9.1, 0.764, 24.246], [6.46, 6.271, 15.859], [7.353, 5.697, 22.438], [2.098, 4.584, 22.728], [3.853, 3.173, 22.242], [7.457, 7.998, 18.659], [4.754, 1.469, 16.233], [7.398, 4.614, 15.595], [5.546, 4.176, 18.755], [9.512, 4.077, 12.227], [8.906, 4.613, 16.694], [9.083, 10.195, 20.601], [4.086, 2.796, 19.116], [9.001, 4.95, 20.61], [10.18, 9.308, 15.062], [4.246, 8.132, 17.864], [4.369, 1.463, 13.583], [8.526, 0.08, 13.157], [9.186, 6.984, 13.053], [1.06, 3.396, 15.766], [9.824, 5.171, 13.701], [3.939, 6.376, 20.409], [8.4, 8.005, 14.723], [0.01, 0.286, 18.553], [2.19, 7.573, 17.805], [1.501, 8.498, 14.898], [5.635, 5.032, 20.658]]}, "run_times": ["melt and quench of 2 cells with the learned potential PET-MAD, 64 runs (166 atoms): 2,055 to 4,814 s each on 4 vCPUs (AMD EPYC, Intel Xeon).", "r²SCAN relaxation, 128 runs (166 atoms): 116 to 928 s each on 16 vCPUs (AMD EPYC, Intel Xeon).", "HSE06 single point, 4 runs (166 atoms): 445 to 542 s each on 16 vCPUs (AMD EPYC)."]}